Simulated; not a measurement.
{"formula": "MgAu2(SO4)4", "space_group": "Fdd2", "property": "second-order optical susceptibility", "method": {"name": "r²SCAN perturbation theory to third order, for the electrons at low frequency with the ions held", "program": "The DFT code, with our own scripts for the figures over directions", "known_error": "In our tests on 17 crystals with gaps over 1.5 eV in r²SCAN, a main entry was typically 15% from the one measured with infrared light and at worst 3 times it, in NaNO₂, and small entries were far rougher."}, "notes": ["The response has local fields but no excitons, and keeps r²SCAN's own gap, which is about 2.3 eV on its k-mesh, though a mesh can miss the band edges.", "d is half of χ⁽²⁾, in Voigt's notation with x, y and z along a, b and c. Symmetry, and Kleinman's at low frequency, gives the entries that aren't listed, and all change sign in the inverted crystal.", "A powder's d is Kurtz and Perry's root mean square over orientations, which ignores phase matching. The largest d is a size, without its sign.", "Miller's ratio is the powder's d over the cube of the mean linear susceptibility.", "The values leave out spin–orbit coupling.", "The remaining notes are on the crystal's structure and ground state.", "In our tests on compounds of Rh, Ir, Pd, Pt or Au with oxygen or a halogen, the gap in r²SCAN was typically 30 to 50% narrower than HSE06's, which may itself be too wide."], "values": {"powder_d_pm_per_V": 1.37, "largest_d_with_pump_and_harmonic_polarised_alike_pm_per_V": 2.34, "light_polarised_for_that_d": "at θ = 50° from z and φ = 0° from x", "d_pm_per_V": {"d31": 1.8, "d33": 1.11, "d32": 0.08}, "refractive_indices_for_light_polarised": {"along a": 1.928, "along b": 1.535, "along c": 1.882}, "miller_ratio_pm_per_V": 0.128}, "structure": {"cell": {"a": 14.515, "b": 16.761, "c": 10.364}, "sites": [["Mg", "8a", 0, 0, 0.0002], ["Au", "16b", 0.0946, 0.1222, 0.5499], ["S", "16b", 0.0565, 0.1272, 0.2594], ["S", "16b", 0.1122, 0.3798, 0.0949], ["O", "16b", 0.0283, 0.3257, 0.0711], ["O", "16b", 0.0298, 0.3228, 0.7782], ["O", "16b", 0.0492, 0.074, 0.1505], ["O", "16b", 0.0626, 0.0756, 0.8713], ["O", "16b", 0.0665, 0.0732, 0.3767], ["O", "16b", 0.0939, 0.4414, 0.1867], ["O", "16b", 0.1215, 0.1741, 0.7176], ["O", "16b", 0.1191, 0.434, 0.5034]], "relaxed_in": "r²SCAN", "starting_structure": "a calculated one from the Materials Project"}, "ground_state": {"method": "r²SCAN", "program": "dft", "energy_above_hull_meV_per_atom": 0, "magnetic_order": "none"}, "run_times": {"this_property": ["r²SCAN DFPT Raman tensors and χ⁽²⁾ with their ground state (46 atoms, 3×3×3 k-mesh, further k-points of its own for the field's response): 2.3 min on 16 vCPUs (AMD EPYC)."]}}